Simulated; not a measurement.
{"formula": "Li2MnO3", "space_group": "C2/m", "property": "magnetocrystalline anisotropy and orbital moments", "method": {"name": "r²SCAN with spin–orbit coupling, in the projected form, by second variation", "program": "dft", "known_error": "On insulators with first-row d³ or high-spin d⁵ ions in our tests, it missed the measured anisotropy by up to 0.35 meV per magnetic atom. On eight of those in the DFT code, second variation missed by up to 0.13 meV, which was half of that crystal's measured value, and gave the wrong sign for one with a tiny anisotropy. r²SCAN has no unique form for spins that can tilt. On 60 random magnets with small cells, in the DFT code but with older PAW data and coarser k-meshes, the spin–orbit part in its multicollinear form, which we trust less, differed from the projected form's by a median of 21%, and had the other sign for 6. In the projected form, second variation came within 10% of self-consistent runs for 56 of the 58 of those that had both."}, "notes": ["These values belong to the calculated collinear order, which may well not be the real one, and another order would have others.", "The anisotropy is for 0 K, and includes the dipolar energy. We haven't tested the orbital moments against measurements.", "An element's sites are numbered as they come in the structure.", "The remaining notes are on the crystal's structure and ground state.", "In our tests on oxides, the gap in r²SCAN with a U missed measured ones by 0.5 eV on average, and was about as often too wide as too narrow.", "r²SCAN+U can choose the wrong magnetic order, or give one to a crystal that really has none."], "caution": "Some of these results are doubtful; see the notes after them.", "values": {"anisotropy_constant_MJ_per_m3": 0.014, "anisotropy_energy_meV_per_magnetic_atom": 0.0042, "easy_axis": "b", "hard_axis": "[0.36 0 1]", "direction_is_clear_of_the_known_error": false, "orbital_moments_μB": {"spins along b": {"Mn": -0.013, "O1": 0.002, "O2": 0.002}, "spins along [1 0 −0.02]": {"Mn": -0.013, "O1": 0.002, "O2": 0.002}}}, "structure": {"cell": {"a": 4.919, "b": 8.507, "c": 5, "beta": 109.42}, "sites": [["Li", "2a", 0, 0, 0], ["Li", "2d", 0, 0.5, 0.5], ["Li", "4g", 0, 0.3389, 0], ["Mn", "4h", 0, 0.1671, 0.5], ["O", "4i", 0.2191, 0, 0.7272], ["O", "8j", 0.2461, 0.1785, 0.2761]], "relaxed_in": "r²SCAN+U (U = 1.7 eV on Mn)", "starting_structure": "a measured one from the Crystallography Open Database"}, "measured": ["The measured direction of the moments is nearly perpendicular to the honeycomb layers, at 10 K, by neutron diffraction, on a single crystal (Balamurugan et al., arXiv:1409.0975, 2014).", "A measured direction is that of the real order, which may not be the calculated one, and can change with temperature."], "ground_state": {"method": "r²SCAN+U", "program": "dft", "energy_above_hull_meV_per_atom": 0, "magnetic_order": "antiferromagnetic", "kind_of_order_is_decided_in_this_method": false}, "notes_on_the_results": {"notes": ["In the calculated order, spins are parallel out to 4.92 Å, and opposed in all of the Mn–Mn pairs at 4.99 Å and in none at 5.66 Å. The real crystal's pattern can be another.", "Spin–orbit coupling is added to the collinear state by second variation. In r²SCAN the spin moments within atomic spheres are Mn ±2.51, O1 ±0.04, O2 ±0.05 μB. This calculation leaves out the U, so its moments and gap differ from the ground state's. Without spin–orbit coupling, and on a rough k-mesh, the gap is about 2.7 eV.", "The easiest direction comes out as b. Spins along [1 0 −0.02] cost 0.0042 meV per magnetic atom more, and along [0.36 0 1], the hardest, 0.0652. The barrier between the first two is K = 0.0136 MJ/m³. K is less than semilocal functionals usually miss by in an insulator, so which direction is easier isn't settled.", "In meV per magnetic atom, the energy along [1 0 −0.02] less that along b is made of +0.0044 from spin–orbit coupling in second variation and −0.0002 from the dipolar fields between the atoms (without a sample's shape). Half the change in each element's spin–orbit energy is Li +0.0000, Mn +0.0040, O +0.0004. That splits what two elements cause together equally between them, and would add up to the first part if second order were exact.", "Orbital moments are means over a site's atoms, projected on orthogonalised (Löwdin) atomic orbitals, in second variation, and positive where parallel to the atom's spin.", "The dipolar part is summed over the spin density of the run without spin–orbit coupling. It leaves out each atom's field on itself, taking an atom to be all the points that lie nearest to it. With touching spheres as the atoms, it would be −0.0001 meV per magnetic atom, in place of −0.0002.", "In its projected form, r²SCAN sees the spin density only along the direction that is being tested, so a tilt of the spins away from that direction has no exchange field.", "The finest k-mesh has 400 points, with a smearing of 0.05 eV. The directions are compared by their free energies at that smearing. The PAW data and the cutoff, of 594 eV, are the defaults of the DFT code.", "The remaining notes are on the crystal's structure and ground state.", "The magnetic order is undecided, since the lowest states are too close to rank with confidence.", "The gap depends on the order: in r²SCAN+U and on the same k-points, another state, with a net moment of 3.0 μB per formula unit, has a gap that is 0.29 eV narrower."]}, "run_times": {"this_property": ["r²SCAN single point (24 atoms, 50 k-points, spin-polarised): 10 s on 4 vCPUs (Intel Xeon).", "NumPy and SciPy, dipolar sum over the spin density: 9 s on 4 vCPUs (Intel Xeon).", "r²SCAN single point with force-theorem magnetic anisotropy, continued from the converged state, 2 runs (24 atoms, 50 k-points, spin-polarised): 42 s and 2.4 min (400-point k-mesh for the non-self-consistent bands) on 4 vCPUs (Intel Xeon).", "Together these used 14 vCPU-minutes."]}}